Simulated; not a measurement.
{"formula": "CsSrUBr6", "space_group": "P-31c", "property": "band gap", "method": {"name": "HSE06, without phonons or spin–orbit coupling", "program": "dft", "known_error": "We have no test on such magnets, and in our tests on four magnetic dioxides of actinides HSE06 missed the measured gap by 0.3 eV on average."}, "notes": ["The least direct gap is taken within one spin.", "HSE06's band edges were sought on its k-mesh, at points where the ground state's bands lie at or near their edges, and where its own levels pointed to a narrower gap. So a place that symmetry doesn't fix is usually taken from those bands, and is only rough.", "Spin–orbit coupling, which is left out, splits a partly filled f shell, and may change this gap markedly.", "Coordinates of k are in the reciprocal axes of the conventional cell.", "The remaining notes are on the crystal's structure and ground state.", "The ground state's moments on uranium are the spins alone, without the orbital moments that spin–orbit coupling brings. The real moments on uranium, and their order, may be quite different, or they may vanish.", "r²SCAN+U can choose the wrong magnetic order, or give one to a crystal that really has none."], "caution": "The crystal's structure or ground state is in some doubt; see the notes after the results.", "values": {"band_gap_eV": 3.31, "gap_type": "indirect, but nearly direct", "valence_top_at": "near k = (0.36, 0.29, 0.11)", "conduction_bottom_at": "Γ", "least_direct_gap_eV": 3.32, "least_direct_gap_at": "Γ", "band_gap_with_spin_orbit_eV": null, "sizes_of_the_largest_moments_within_atomic_spheres_μB": {"U": 2.79}}, "structure": {"cell": {"a": 7.856, "c": 15.382}, "sites": [["Cs", "2b", 0, 0, 0], ["Sr", "2c", "1/3", "2/3", 0.25], ["U", "2d", "2/3", "1/3", 0.25], ["Br", "12i", 0.0115, 0.3822, 0.6399]], "relaxed_in": "r²SCAN+U (U = 1 eV on uranium)", "starting_structure": "a calculated one from the Alexandria database"}, "ground_state": {"method": "r²SCAN+U", "program": "dft", "energy_above_hull_meV_per_atom": 31, "band_gap_eV": 2.58, "band_gap_with_spin_orbit_eV": 2.34, "magnetic_order": "ferromagnetic", "kind_of_order_is_decided_in_this_method": false}, "notes_on_the_results": {"notes": ["Both edges belong to the majority spin.", "HSE06 with spin–orbit coupling isn't set up here for magnets. The change that the coupling makes in r²SCAN+U would leave a gap of 3.06 eV, but what it does to this partly filled shell there needn't hold in HSE06.", "The remaining notes are on the crystal's structure and ground state.", "The magnetic order is undecided, since the lowest states are too close to rank with confidence. The spins lie 7.9 Å or more apart and hardly couple, so they would be paramagnetic at all but the lowest temperatures."]}, "run_times": {"this_property": ["HSE06 single point with band energies, 2 runs (18 atoms, 12 k-points, bands at 3 k-points, spin-polarised): 3.5 to 3.7 min each on 32 vCPUs (Intel Xeon).", "PBEsol+U single point, 7 runs (18 atoms, 4 k-points, spin-polarised): 17 s to 3.6 min each on 4 vCPUs (Intel Xeon), summing to 16 min.", "PBEsol+U search for the lowest filling of the orbitals (18 atoms, 4 k-points, spin-polarised, light settings): 5.1 min on 4 vCPUs (Intel Xeon).", "Together these used 5.2 vCPU-hours."]}}